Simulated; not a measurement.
{"series": "Ir adatoms on Ta(110), under strain", "what_changes": "the biaxial strain", "about": "These values are gathered from the members' own records, and the series may have further members that aren't given here. A pair of members is compared in the methods that have both. The methods disagree on it if two put it in opposite orders, each by more than any stated margin, and it's otherwise too close to tell if one is within that margin. Signs are counted likewise. A percentage is null where the mean size is within the margin. Agreement between methods doesn't show that they're right.", "quantities": [{"quantity": "barrier for hopping, in the easiest direction, in eV", "methods_and_checks": [{"for": ["3% of biaxial compression", "1.5% of biaxial compression", "1.5% of biaxial tension", "3% of biaxial tension"], "about": "Plane-wave PAW in the DFT code. Sites and paths were searched on a learned potential that was corrected to each member's first method, and were converged in every semilocal one, while any hybrid's values are single points. A barrier for hopping is the highest saddle on the lowest route that was found from the adatom's lowest site to a copy of it, less that site's energy. On flat faces, mostly of metals, r²SCAN+rVV10's barriers have a median error of 26% against 87 measurements, which misses our mark of 20%. No strained, capped, alloyed or partly covered metal was among them."}, {"for": ["no strain"], "about": "Plane-wave PAW in the DFT code. Sites and paths were searched on a learned potential that was corrected to each member's first method, and were converged in every semilocal one, while any hybrid's values are single points. A barrier for hopping is the highest saddle on the lowest route that was found from the adatom's lowest site to a copy of it, less that site's energy. On flat faces, mostly of metals, r²SCAN+rVV10's barriers have a median error of 26% against 87 measurements, which misses our mark of 20%."}], "members": [{"member": "3% of biaxial compression", "r²SCAN+rVV10": 0.755, "PBEsol": 0.735, "RPBE": 0.722}, {"member": "1.5% of biaxial compression", "r²SCAN+rVV10": 0.76, "PBEsol": 0.745, "RPBE": 0.725}, {"member": "no strain", "r²SCAN+rVV10": 0.792, "PBEsol": 0.785, "RPBE": 0.748}, {"member": "1.5% of biaxial tension", "r²SCAN+rVV10": 0.817, "PBEsol": 0.828, "RPBE": 0.768}, {"member": "3% of biaxial tension", "r²SCAN+rVV10": 0.837, "PBEsol": 0.861, "RPBE": 0.784}], "agreement": {"margin": 0.02, "all methods": {"on_each_member's_sign": {"agree": 5, "disagree": 0}, "on_each_pair's_order": {"agree": 7, "disagree": 0, "too_close_to_tell": 3}}, "PBEsol against r²SCAN+rVV10": {"on_each_member's_sign": {"agree": 5, "disagree": 0}, "on_each_pair's_order": {"agree": 8, "disagree": 0, "too_close_to_tell": 2}, "mean_difference": -0.0014, "mean_absolute_difference_as_percent_of_the_mean_size": 1.9, "mean_absolute_difference_in_changes_between_members_as_percent_of_their_mean_size": 51.6}, "RPBE against r²SCAN+rVV10": {"on_each_member's_sign": {"agree": 5, "disagree": 0}, "on_each_pair's_order": {"agree": 7, "disagree": 0, "too_close_to_tell": 3}, "mean_difference": -0.0428, "mean_absolute_difference_as_percent_of_the_mean_size": 5.4, "mean_absolute_difference_in_changes_between_members_as_percent_of_their_mean_size": 24.4}}}, {"quantity": "adsorption energy, in eV", "methods_and_checks": ["Plane-wave PAW in the DFT code. Sites and paths were searched on a learned potential that was corrected to each member's first method, and were converged in every semilocal one, while any hybrid's values are single points. An adsorption energy is from the clean slab and the free atom, and is negative where the atom binds. Against 26 measured adsorption energies of metal atoms, nearly all on metals, r²SCAN+rVV10's median error is 26% (0.53 eV; always guessing the measured median gives 15%), and it binds too strongly in 21. That misses our mark of 10%."], "members": [{"member": "3% of biaxial compression", "r²SCAN+rVV10": -8.411, "PBEsol": -8.892, "RPBE": -7.601}, {"member": "1.5% of biaxial compression", "r²SCAN+rVV10": -8.454, "PBEsol": -8.944, "RPBE": -7.624}, {"member": "no strain", "r²SCAN+rVV10": -8.45, "PBEsol": -8.989, "RPBE": -7.631}, {"member": "1.5% of biaxial tension", "r²SCAN+rVV10": -8.436, "PBEsol": -9.013, "RPBE": -7.626}, {"member": "3% of biaxial tension", "r²SCAN+rVV10": -8.425, "PBEsol": -8.99, "RPBE": -7.609}], "agreement": {"margin": 0.02, "all methods": {"on_each_member's_sign": {"agree": 5, "disagree": 0}, "on_each_pair's_order": {"agree": 3, "disagree": 1, "too_close_to_tell": 6}}, "PBEsol against r²SCAN+rVV10": {"on_each_member's_sign": {"agree": 5, "disagree": 0}, "on_each_pair's_order": {"agree": 3, "disagree": 1, "too_close_to_tell": 6}, "mean_difference": -0.53, "mean_absolute_difference_as_percent_of_the_mean_size": 6.3, "mean_absolute_difference_in_changes_between_members_as_percent_of_their_mean_size": 240.5}, "RPBE against r²SCAN+rVV10": {"on_each_member's_sign": {"agree": 5, "disagree": 0}, "on_each_pair's_order": {"agree": 4, "disagree": 0, "too_close_to_tell": 6}, "mean_difference": 0.817, "mean_absolute_difference_as_percent_of_the_mean_size": 9.7, "mean_absolute_difference_in_changes_between_members_as_percent_of_their_mean_size": 44.1}}}]}